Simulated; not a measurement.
{"formula": "FeAsO4", "space_group": "P-1", "property": "band gap and magnetic moments under pressure", "method": {"name": "r²SCAN+U (U = 2.5 eV on Fe), from cells of slightly less and more volume with the shape and atoms relaxed, at 0 K", "program": "dft", "known_error": "In our tests of r²SCAN on nine mostly stiff crystals without moments, the gap's dE/d ln V was on average 1.0 eV from the measured one and its dE/dP 7 meV per GPa, though a soft crystal's error per GPa can be many times that, and those tests say nothing of a magnet's slopes."}, "notes": ["The remaining notes are on the crystal's structure and ground state.", "In our tests on oxides, the gap in r²SCAN with a U missed measured ones by 0.5 eV on average, and was about as often too wide as too narrow.", "r²SCAN+U can choose the wrong magnetic order, or give one to a crystal that really has none."], "caution": "Some of these results are doubtful; see the notes after them.", "values": {"gap_slope_with_pressure_meV_per_GPa": null, "gap_slope_with_log_volume_eV": null, "least_direct_gap_slope_with_log_volume_eV": 0.21, "log_moment_slope_with_log_volume": 0.0, "hydrostatic_bulk_modulus_GPa": 23.0}, "structure": {"cell": {"a": 5.308, "b": 5.394, "c": 6.503, "alpha": 72.18, "beta": 86.59, "gamma": 68.7}, "sites": [["Fe", "2i", 0.2066, 0.2616, 0.2009], ["As", "2i", 0.167, 0.1323, 0.725], ["O", "2i", 0.0834, 0.3593, 0.8774], ["O", "2i", 0.1087, 0.9446, 0.293], ["O", "2i", 0.2594, 0.2873, 0.4846], ["O", "2i", 0.4223, 0.844, 0.865]], "relaxed_in": "r²SCAN+U (U = 2.5 eV on Fe)", "starting_structure": "a guess, made by putting other elements into another crystal's structure, and relaxing or resizing it with learned potentials"}, "ground_state": {"method": "r²SCAN+U", "program": "dft", "energy_above_hull_meV_per_atom": 0, "band_gap_eV": 3.07, "magnetic_order": "antiferromagnetic"}, "notes_on_the_results": {"notes": ["With 2% less and more volume (steps of 0.02 in ln V), and the shape and atoms relaxed, in the same magnetic order, the pressure changes by +0.47 and −0.44 GPa, which is a bulk modulus of 23.0 GPa. Each 1% of volume changes a by 0.46%, b by 0.57% and c by 0.13%, and the angles too.", "The r²SCAN+U gap changes by −18 meV when squeezed and by +6 meV when stretched. Those make no single slope, as the top of the valence bands moves to another k-point when squeezed. The squeezed side alone gives a dE/d ln V of 0.90 eV and the stretched side 0.28, and neither counts as a result.", "The least direct gap changes by −6 meV when squeezed and by +3 meV when stretched, so its dE/d ln V is 0.21 eV and its dE/dP is −8.9 meV per GPa. The two sides differ, so that slope is rough.", "The integral of the spin density's size, which is 0.81 μB per atom, changes by −0.01% when squeezed and by +0.01% when stretched, so d ln m/d ln V is 0.00.", "A slope of under 1 eV in the volume is within the method's error, so even its sign is unsure."]}, "run_times": {"this_property": ["r²SCAN+U relaxation in a fixed cell, 9 runs (24 atoms, 120 k-points, spin-polarised): from 35 s (3 steps) to 1.9 min (5 steps) on 16 vCPUs, summing to 11 min.", "r²SCAN+U single point with band energies, 3 runs (24 atoms, 120 k-points, bands at 69 k-points, spin-polarised): 25 to 42 s each on 16 vCPUs, summing to 93 s.", "Together these used 3.3 vCPU-hours."]}}